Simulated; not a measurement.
{"formula": "ZrNi", "space_group": "Cmcm", "property": "relaxed structure and ground state", "method": {"name": "LDA", "program": "dft", "in_general": "The crystal is relaxed with density functional theory in a plane-wave PAW code, using LDA, the local density approximation, with spin. DFT starts from a learned potential's guess (PET-MAD or PET-OMat) where that lies near the starting structure, and from the starting structure too where the guess goes far. A few collinear magnetic orders are tried wherever a moment survives, and the relaxation keeps the starting symmetry unless such an order lowers it. All this is at 0 K, for perfectly ordered crystals, without zero-point energy, spin–orbit coupling, a Hubbard U or long-range dispersion forces.", "caveats": ["Its PAW files were made for PBE, and in tests two programs' LDA formation energies typically differed by 0.01 eV per atom, and by 0.02 in oxides."]}, "values": {"volume_Å3_per_atom": 15.71, "density_g_per_cm3": 7.92, "formation_energy_eV_per_atom": -0.487, "band_gap_eV": 0.0, "magnetic_order": "none"}, "structure": {"cell": {"a": 3.236, "b": 9.778, "c": 3.972}, "sites": [["Zr", "4c", 0, 0.1387, 0.25], ["Ni", "4c", 0, 0.4171, 0.25]], "relaxed_in": "LDA", "starting_structure": "a measured one from the Crystallography Open Database", "before_relaxation": {"space_group": "Cmcm", "cell": {"a": 3.268, "b": 9.937, "c": 4.101}, "sites": [["Zr", "4c", 0, 0.1391, 0.25], ["Ni", "4c", 0, 0.4183, 0.25]]}}, "measured": ["Measured at an unlisted temperature: a = 3.268 Å, b = 9.937 Å and c = 4.101 Å (Kirkpatrick et al., Acta Crystallographica 15, 252, 1962; COD 2310219). The relaxed volume is 5.6% smaller. In the measured cell, the relaxed fractional coordinates put every atom within 0.02 Å of its measured place."], "notes_on_the_results": {"notes": ["Relaxed ZrNi: space group Cmcm, 4 atoms in the primitive cell, 15.71 Å³ per atom, 7.92 g/cm³", "Neighbours: Zr has 7 Ni (4 at 2.62, 2 at 2.70 and 1 at 2.72 Å) and 8 Zr (2 at 3.24 and 6 at 3.36 Å). Ni has 2 Ni at 2.56 Å and 7 Zr (4 at 2.62, 2 at 2.70 and 1 at 2.72 Å).", "Formation energy: −0.487 eV per atom, from ω-Zr (space group P6/mmm; LDA puts this form 15 meV per atom lower than hcp Zr) and ferromagnetic fcc Ni (space group Fm-3m).", "Magnetism: no moments. No lower state came from starting with parallel or opposed spins.", "Band gap (LDA): none, so it is a metal. The density of states at the Fermi level, averaged over about 0.1 eV, is 0.65 per eV per atom."]}, "run_times": {"this_calculation": ["LDA single point, 11 runs: from 2 s (4 atoms, 576 k-points, light settings) to 67 s (8 atoms, 288 k-points, spin-polarised, light settings) on 4 vCPUs, summing to 3.6 min.", "LDA relaxation (4 atoms, 576 k-points, 7 steps): 42 s on 4 vCPUs (Intel Xeon).", "LDA relaxation (4 atoms, 3,300 k-points, 7 steps): 26 s on 16 vCPUs (AMD EPYC).", "LDA single point with band energies (4 atoms, 672 k-points, bands at 532 k-points): 21 s on 4 vCPUs (Intel Xeon).", "Together these used 26 vCPU-minutes."]}}